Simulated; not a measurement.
{"formula": "FeRh3Ir", "space_group": "P2_1/m", "property": "orbital make-up of the electronic states", "method": {"name": "r²SCAN, with Löwdin's projections of the states", "program": "our DFT code", "known_error": "In our tests on 61 crystals, our DFT code and VASP agreed within 0.05 eV on a centre and 1 point on a share nine times in ten, but another choice of orbitals often changes a share by 10 to 60% of itself, and typically moves a centre by 0.1 eV, or by 0.3 for an early metal's d and 0.7 for a metal's p."}, "notes": ["Our DFT code projects the states on free atoms' orbitals, made orthogonal by Löwdin's method, and our own script averages over energy, so counts and shares are approximate.", "A shell's centre is the mean energy of the middle 80% of its filled states, over all its element's atoms, and its marks are the means around their 10% and 90% points. Its count includes its share of the bonds, so a formally empty shell has one too.", "Energies are from the Fermi level, and states are counted down to −12 eV. A shell may have gaps between its marks, so its centre is a mean and needn't be a level. Weight in a distant band can pull a mark far out, and the centre too.", "Densities of states are of both spins, and are converged to about 5%, except beside narrow peaks and in dips. Those at the Fermi level are averaged over about 0.1 eV, so beside a steep edge they take in its tail.", "The rest of the states lies in shells that aren't named, such as most elements' outer s, or in no orbital, as between the atoms. Most metals' empty p shells aren't projected on, so their neighbours' counts and shares take in part of that weight.", "These states are calculated without spin–orbit coupling, which would split Ir 5d.", "The remaining notes are on the crystal's structure and ground state.", "r²SCAN puts the magnetic metals Cr, Fe and Co too low in energy beside many of their compounds, so one that has been made can seem unstable, most of all where that element is among its competing phases.", "r²SCAN can give a metal moments that are too large, or that the real one lacks, and can choose the wrong order."], "structure": {"cell": {"a": 5.967, "b": 3.809, "c": 5.983, "beta": 89.95}, "sites": [["Fe", "2e", 0.2485, 0.25, 0.2505], ["Rh", "2e", 0.0482, 0.25, 0.6483], ["Rh", "2e", 0.4533, 0.25, 0.8533], ["Rh", "2e", 0.6458, 0.25, 0.4466], ["Ir", "2e", 0.8535, 0.25, 0.0512]], "relaxed_in": "r²SCAN", "starting_structure": "a calculated one from the Alexandria database"}, "values": {"filled_shells": {"Fe 3d": {"electrons_per_atom": 6.4, "centre_eV": -3.61, "lower_mark_eV": -5.6, "upper_mark_eV": -1.0}, "Rh 4d": {"electrons_per_atom": 8.2, "centre_eV": -3.04, "lower_mark_eV": -5.6, "upper_mark_eV": -0.7}, "Ir 5d": {"electrons_per_atom": 7.9, "centre_eV": -3.61, "lower_mark_eV": -6.0, "upper_mark_eV": -0.8}}, "states_at_the_fermi_level_per_eV_per_atom": 0.95, "mean_states_per_eV_per_atom_in_ranges_from_the_fermi_level": {"−1.5 to 0 eV": 1.19, "−0.3 to 0 eV": 0.96, "0 to 0.3 eV": 0.85, "0 to 1.5 eV": 1.1}, "shares_at_the_fermi_level_percent": {"Rh 4d": 60, "Ir 5d": 20, "Fe 3d": 13, "the rest": 7}, "states_at_the_fermi_level_per_eV_per_atom_of_its_element": {"Fe 3d": 0.63, "Rh 4d": 0.95, "Ir 5d": 0.93}}, "ground_state": {"method": "r²SCAN", "program": "our DFT code", "energy_above_hull_meV_per_atom": 32, "magnetic_order": "antiferromagnetic"}, "notes_on_the_results": {"notes": ["Within 1.5 eV of the Fermi level the density of states, per eV and atom and averaged over about 0.1 eV, is highest (1.44) at −0.80 eV. Within 1.5 eV of the Fermi level it is lowest (0.78) at +0.25 eV."]}, "run_times": {"this_property": ["Our DFT code, r²SCAN single point with density of states (20 atoms, 225 k-points, 1,088-point k-mesh for the density of states, spin-polarised): 2.7 min on 16 vCPUs (AMD EPYC)."]}}